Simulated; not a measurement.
{"formula": "La7RhPt4", "space_group": "Cm", "property": "orbital make-up of the electronic states", "method": {"name": "r²SCAN, with Löwdin's projections of the states", "program": "our DFT code", "known_error": "In our tests on 61 crystals, our DFT code and VASP agreed within 0.05 eV on a centre and 1 point on a share nine times in ten, but another choice of orbitals often changes a share by 10 to 60% of itself, and typically moves a centre by 0.1 eV, or by 0.3 for an early metal's d and 0.7 for a metal's p."}, "notes": ["Our DFT code projects the states on free atoms' orbitals, made orthogonal by Löwdin's method, and our own script averages over energy, so counts and shares are approximate.", "A shell's centre is the mean energy of the middle 80% of its filled states, over all its element's atoms, and its marks are the means around their 10% and 90% points. Its count includes its share of the bonds, so a formally empty shell has one too.", "Energies are from the Fermi level, and states are counted down to −12 eV, or −17 for La 5d. A shell may have gaps between its marks, so its centre is a mean and needn't be a level. Weight in a distant band can pull a mark far out, and the centre too.", "Densities of states are of both spins, and are converged to about 5%, except beside narrow peaks and in dips. Those at the Fermi level are averaged over about 0.1 eV, so beside a steep edge they take in its tail.", "The rest of the states lies in shells that aren't named, such as most elements' outer s, or in no orbital, as between the atoms. Most metals' empty p shells aren't projected on, so their neighbours' counts and shares take in part of that weight.", "The d shell of La is wide enough to take in part of the neighbours' states, so its weight in the filled states and at the Fermi level can be too high.", "The f shell of La is empty in the free atom, so its count is mixed in from other states, and its weight in the filled states and at the Fermi level depends much on the projection.", "These states are calculated without spin–orbit coupling, which would split Pt 5d."], "values": {"filled_shells": {"La 5d": {"electrons_per_atom": 2.0, "centre_eV": -2.34, "lower_mark_eV": -4.2, "upper_mark_eV": -0.3}, "La 4f": {"electrons_per_atom": 0.2, "centre_eV": -2.46, "lower_mark_eV": -4.0, "upper_mark_eV": -0.2}, "Rh 4d": {"electrons_per_atom": 8.3, "centre_eV": -2.67, "lower_mark_eV": -3.3, "upper_mark_eV": -2.3}, "Pt 5d": {"electrons_per_atom": 8.9, "centre_eV": -3.66, "lower_mark_eV": -4.2, "upper_mark_eV": -3.1}}, "states_at_the_fermi_level_per_eV_per_atom": 0.71, "mean_states_per_eV_per_atom_in_ranges_from_the_fermi_level": {"−1.5 to 0 eV": 0.53, "−0.3 to 0 eV": 0.69, "0 to 0.3 eV": 0.77, "0 to 1.5 eV": 1.3}, "shares_at_the_fermi_level_percent": {"La 5d": 66, "La 4f": 7, "Pt 5d": 3, "Rh 4d": 1, "the rest": 22}, "states_at_the_fermi_level_per_eV_per_atom_of_its_element": {"La 5d": 0.8, "La 4f": 0.09, "Rh 4d": 0.11, "Pt 5d": 0.072}}, "structure": {"cell": {"a": 13.914, "b": 4.128, "c": 12.679, "beta": 105.02}, "sites": [["La", "2a", 0, 0, 0], ["La", "2a", 0.0764, 0, 0.3071], ["La", "2a", 0.2328, 0, 0.8637], ["La", "2a", 0.3879, 0, 0.4117], ["La", "2a", 0.477, 0, 0.7234], ["La", "2a", 0.6914, 0, 0.577], ["La", "2a", 0.7731, 0, 0.1409], ["Rh", "2a", 0.621, 0, 0.9343], ["Pt", "2a", 0.0366, 0, 0.5428], ["Pt", "2a", 0.4292, 0, 0.1754], ["Pt", "2a", 0.7323, 0, 0.3596], ["Pt", "2a", 0.8506, 0, 0.7865]], "relaxed_in": "r²SCAN", "starting_structure": "a calculated one from the Alexandria database"}, "ground_state": {"method": "r²SCAN", "program": "our DFT code", "energy_above_hull_meV_per_atom": 15, "magnetic_order": "none"}, "notes_on_the_results": {"notes": ["Within 1.5 eV of the Fermi level the density of states, per eV and atom and averaged over about 0.1 eV, is highest (1.88) at +1.25 eV. Within 1.5 eV of the Fermi level it is lowest (0.23) at the lower end of that range."]}, "run_times": {"this_property": ["Our DFT code, r²SCAN single point with density of states (12 atoms, 243 k-points, 1,734-point k-mesh for the density of states): 3.5 min on 16 vCPUs (AMD EPYC)."]}}